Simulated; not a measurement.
{"title": "The resistivity that dilute N adds to Mo3Al", "method": "Plane-wave PAW DFT in our DFT code, at 570 eV with a Fermi–Dirac smearing of 0.1 eV. In a small cell of 64 sites, r²SCAN relaxed each defect from one or more shaken starts with no symmetry, and the lowest end was searched for lower electronic and magnetic states in each functional but LAK, which is run without spin, and only where r²SCAN finds no moment. A moment that gains under 0.01 eV is dropped. That form, and up to two within 0.2 eV of it, were then relaxed with their symmetry held in a large cell of 216 sites at the crystal's own lattice, which chose between them. The resistivity is that of a lone defect in the infinite metal, to all orders in the large cell's self-consistent potential (on 3×3×3 k-points), and is averaged over its equivalent sites and orientations. One at.% is one defect for each 100 of the crystal's atoms. Between the sites, a separate search in that small cell began from the host's own relaxed interstitials, with the guest in the place of a neighbouring host atom. Up to five of its lowest new ends were further starts, and were ranked in the large cell too. One is taken if it's lower by about 0.02 eV or more. PBEsol, RPBE and LAK take the same structure, scaled to their own volume of the crystal. It's the cold, dilute limit, with no phonons, clusters or Kondo effect, and with no spin–orbit coupling unless that is named.", "our tests": "In our r²SCAN tests on about ten symmetric defects in six good metals, a denser mesh or a smearing of 0.04 eV changed the resistivity by at most 2%, and a cell of half the size by at most 4% (or 5% for one very weak scatterer). On 28 impurities' places, about twice as many fresh starts of the same kinds found nothing lower by more than about 0.01 eV, but other kinds of start often did. The functionals' spread is no bound on the error. Every guest between the sites also had a separate search, which began with it in a host atom's place. That found a lower form for about one in twelve, all in compounds, and their records give that form or tell of it. About half of all the guests between the sites also had a wider search in VASP, which led to a form lower than ours for about 4% of them, so some of the rest probably have one too. Where H, B, C, N, O, F, P, S, Cl or Ar stands for a host atom, it was also searched from farther off that site. That found a lower form or pair at about one site in five, as their records say. Other guests had that search only in a few roomy hosts. About 600 of the searched sites also had a wider search in VASP, which led to a still lower form or pair at about 4% of them, so some of the rest probably have one too.", "lab check": "This method passed its lab check on elemental metals. The main method differed from the measured residual resistivities of 67 solutes and vacancies, in 12 elemental metals, by 30% on average, where our limit for passing is 35%. The 6 vacancies were off by a factor of 1.6 on average (5 too high), and the 12 solutes in cobalt by a factor of 1.6 on average (11 too low). The worst was a magnetic solute, too low by a factor of 4.9 in r²SCAN, but within a quarter in three other functionals. The main method differed from 6 less certain values, among them Ru's only two, by a factor of 2.3 on average. We found no measurement for Rh, Ir or a compound.", "host": {"formula": "Mo3Al", "structure": "A15", "space group": "Pm-3n (223)", "a, b and c in r²SCAN, Å": [4.947, 4.947, 4.947]}, "defects": [{"defect": "N between the sites", "the added resistivity in the dilute limit, in µΩ·cm per at.%, as a mean over directions": {"r²SCAN": 37.6, "PBEsol": 37.0, "RPBE": 37.4, "LAK": 37.1}, "the methods' range, as % of their mean": 2, "that resistivity from the small cell, in r²SCAN": {"relaxed": 38.1}, "the relaxed defect, in r²SCAN": {"nearest atoms' distances from it, Å (and those of their sites in the perfect crystal)": ["1 Mo at 1.89 (1.55)", "2 Mo at 1.94 (1.74)", "1 Mo at 2.14 (2.19)", "1 Al at 2.24 (2.29)"], "largest move of a host atom, Å": 0.34, "swelling of the crystal at a fixed number of sites, Å³, from the stress": 11.2, "Bader charge, e": -1.55, "host atoms' median Bader charges, e": {"Al": 1.18, "Mo": -0.39}}, "search": {"starts": 6, "of which ended in this form": 4, "next lowest ends, in r²SCAN": [{"eV higher, in the large cell": 0.16, "nearest atoms": {"Al": 1, "Mo": 4}, "shortest distance, Å": 1.89}, {"eV higher, in the small cell": 0.57, "nearest atoms": {"Al": 1, "Mo": 2}, "shortest distance, Å": 1.77}]}}, {"defect": "N bound to a vacancy on the Al site", "the added resistivity in the dilute limit, in µΩ·cm per at.%, as a mean over directions": {"r²SCAN": 29.0, "PBEsol": 27.8, "RPBE": 28.7, "LAK": 31.1}, "the methods' range, as % of their mean": 11, "that resistivity from the small cell, in r²SCAN": {"relaxed": 28.4, "with the host's atoms left on their sites": 20.7}, "the relaxed defect, in r²SCAN": {"nearest atoms' distances from it, Å (and those of their sites in the perfect crystal)": ["1 Mo at 1.95 (1.72)", "1 Mo at 2.26 (2.29)", "2 Mo at 2.30 (2.53)"], "largest move of a host atom, Å": 0.24, "distance from the site's middle, Å": 1.04, "swelling of the crystal at a fixed number of sites, Å³, from the stress": -2.6}, "search": {"starts": 6, "of which ended in this form": 4, "next lowest ends, in r²SCAN": [{"eV higher, in the small cell": 1.87, "nearest atoms": {"Mo": 4}, "shortest distance, Å": 1.9}]}}, {"defect": "N bound to a vacancy on the Mo site", "the added resistivity in the dilute limit, in µΩ·cm per at.%, as a mean over directions": {"r²SCAN": 41.5, "PBEsol": 41.7, "RPBE": 41.3, "LAK": 40.9}, "the methods' range, as % of their mean": 2, "that resistivity from the small cell, in r²SCAN": {"relaxed": 41.6, "with the host's atoms left on their sites": 41.2}, "the relaxed defect, in r²SCAN": {"nearest atoms' distances from it, Å (and those of their sites in the perfect crystal)": ["1 Mo at 1.97 (1.81)", "1 Mo at 2.12 (2.31)", "1 Al at 2.26 (2.31)", "1 Al at 2.27 (2.31)", "1 Mo at 2.41 (2.43)"], "largest move of a host atom, Å": 0.21, "distance from the site's middle, Å": 1.23, "swelling of the crystal at a fixed number of sites, Å³, from the stress": -2.4}, "search": {"starts": 9, "of which ended in this form": 2, "next lowest ends, in r²SCAN": [{"eV higher, in the large cell": 0.01, "nearest atoms": {"Mo": 3, "Al": 1}, "shortest distance, Å": 2.03}, {"eV higher, in the small cell": 1.08, "nearest atoms": {"Al": 2, "Mo": 3}, "shortest distance, Å": 1.92}]}, "doubts": ["Some of these results are doubtful; see the notes after them."], "notes_on_the_results": {"doubts": ["Another form lies within 0.04 eV, and may be the real one."]}}], "where it sits": {"about": "Each place's energy over the lowest one's, in eV, with any host atom that it replaces returned to the crystal. Vibrations are left out, and this doesn't say how much dissolves. The energies depend on the host's chemical potentials, and are given at the two outer bounds, where one of its own point defects costs nothing. A compound that forms a second phase first can stop an eV or more short of either. A functional is left out if those defects lack it, or if in it they would form by themselves. A place that is lowest at both bounds is lowest at any composition, and otherwise these don't settle it.", "at the bound that is rich in Mo": {"between the sites": {"r²SCAN": 0.0, "PBEsol": 0.0, "RPBE": 0.0}, "bound to a vacancy on the Al site": {"r²SCAN": 0.49, "PBEsol": 0.58, "RPBE": 0.64}, "bound to a vacancy on the Mo site": {"r²SCAN": 1.93, "PBEsol": 1.91, "RPBE": 1.79}}, "at the bound that is rich in Al": {"between the sites": {"r²SCAN": 0.0, "PBEsol": 0.0, "RPBE": 0.0}, "bound to a vacancy on the Al site": {"r²SCAN": 2.56, "PBEsol": 2.62, "RPBE": 2.53}, "bound to a vacancy on the Mo site": {"r²SCAN": 1.24, "PBEsol": 1.23, "RPBE": 1.16}}, "halfway between those": {"between the sites": {"r²SCAN": 0.0, "PBEsol": 0.0, "RPBE": 0.0}, "bound to a vacancy on the Al site": {"r²SCAN": 1.53, "PBEsol": 1.6, "RPBE": 1.58}, "bound to a vacancy on the Mo site": {"r²SCAN": 1.58, "PBEsol": 1.57, "RPBE": 1.47}}}, "series": ["The resistivity of N between the sites in conductors for wiring", "The resistivity of foreign atoms between the sites of Mo3Al", "The resistivity of N in place of an atom in conductors for wiring", "The resistivity of foreign atoms on the Al site of Mo3Al", "The resistivity of foreign atoms on the Mo site of Mo3Al"], "structures, in r²SCAN": {"crystal": {"primitive vectors, Å": [[4.9469, 0.0, 0.0], [0.0, 4.9469, 0.0], [0.0, 0.0, 4.9469]], "atoms, Å": ["Al 0 0 0", "Al 2.4735 2.4735 2.4735", "Mo 1.2367 0 2.4735", "Mo 3.7102 0 2.4735", "Mo 0 2.4735 1.2367", "Mo 0 2.4735 3.7102", "Mo 2.4735 3.7102 0", "Mo 2.4735 1.2367 0"], "supercell, in primitive vectors": [[3, 0, 0], [0, 3, 0], [0, 0, 3]]}, "N between the sites": {"place in the crystal, Å": [0.481, 1.353, 2.473], "nearest atoms, from there": ["N 0 0 0", "Mo 0.898 -1.663 0", "Mo -0.599 1.29 -1.317", "Mo -0.599 1.29 1.317", "Mo -1.689 -1.32 0", "Al 1.966 1.074 0", "Al -0.474 -1.361 -2.516", "Al -0.474 -1.361 2.516", "Mo 2.024 -0.134 -2.511", "Mo 2.024 -0.134 2.511", "Al -3.025 1.159 0", "Mo 3.297 -1.396 0", "Mo 0.736 3.606 0", "Mo -2.964 -0.095 -2.484", "Mo -2.964 -0.095 2.484", "Mo 1.962 2.348 -2.462", "Mo 1.962 2.348 2.462", "Mo -0.481 1.134 3.752", "Mo -0.481 1.134 -3.752", "Mo -1.749 3.641 0", "Mo -0.46 -3.848 -1.239", "Mo -0.46 -3.848 1.239", "Mo 2.003 -2.623 -2.463", "Mo 2.003 -2.623 2.463", "Mo -4.196 -1.341 0", "Al -0.5 3.664 -2.506", "Al -0.5 3.664 2.506"]}, "N bound to a vacancy on the Al site": {"place in the crystal, Å": [0.0, 0.0, 0.0], "nearest atoms, from there": ["N 0 0.936 0.464", "Mo 2.247 1.157 0.018", "Mo -2.247 1.157 0.018", "Mo 1.226 0.044 2.377", "Mo -1.226 0.044 2.377", "Mo 0 2.419 -1.24", "Mo 0 -2.453 -1.237", "Mo 0 -2.468 1.208", "Mo 1.22 -0.041 -2.477", "Mo -1.22 -0.041 -2.477", "Mo 2.459 -1.275 -0.028", "Mo -2.459 -1.275 -0.028", "Mo 0 2.659 1.368", "Al 2.463 2.451 -2.452", "Al -2.463 2.451 -2.452", "Al 2.467 -2.451 2.461", "Al -2.467 -2.451 2.461", "Al 2.472 -2.496 -2.488", "Al -2.472 -2.496 -2.488", "Al 2.486 2.506 2.486", "Al -2.486 2.506 2.486", "Mo 0 -2.465 3.685", "Mo 2.459 3.699 0.009", "Mo -2.459 3.699 0.009"]}, "N bound to a vacancy on the Mo site": {"place in the crystal, Å": [1.237, 0.0, 2.473], "nearest atoms, from there": ["N -0.463 -1 0.538", "Mo -2.276 -0.054 -0.034", "Mo 2.396 0.019 -0.023", "Al 1.193 -2.422 -0.045", "Al 1.187 2.426 -0.004", "Al -1.206 0.024 2.426", "Al -1.168 0.033 -2.491", "Mo 1.186 -1.224 2.406", "Mo -1.245 -2.439 -1.227", "Mo -1.256 2.501 -1.234", "Mo 1.281 1.23 -2.512", "Mo 1.269 1.267 2.507", "Mo -1.259 2.533 1.24", "Mo 1.297 -1.236 -2.549", "Mo -1.293 -2.609 1.306", "Al 3.691 -0.005 2.447", "Al -3.697 2.443 -0.002", "Al -3.709 -2.462 0.016", "Al 3.729 0.003 -2.474", "Mo -3.671 -1.225 -2.453", "Mo 3.677 -2.478 1.215", "Mo -3.682 1.237 -2.47", "Mo -3.685 1.229 2.47", "Mo -1.211 -2.456 -3.71", "Mo 3.689 2.479 1.231"]}}, "run_times": ["r²SCAN relaxation of the perfect crystal in our DFT code (8 atoms): 12 s on 8 vCPUs (AMD EPYC).", "r²SCAN relaxations from several starts, without symmetry, in our DFT code, 4 runs (64 to 65 atoms): 288 to 2,652 s each on 16 vCPUs (AMD EPYC, Intel Xeon 6975P-C).", "r²SCAN relaxation in our DFT code, in which at least one calculation stopped for want of memory, 6 runs: 236 to 3,947 s each on 16 vCPUs (AMD EPYC, Intel Xeon, Intel Xeon 6975P-C, Intel Xeon Platinum 8259CL).", "r²SCAN relaxation in our DFT code, 6 runs (216 to 217 atoms): 25 to 85 s each on one H100.", "r²SCAN search for lower electronic states in our DFT code, 3 runs (64 to 65 atoms): 505 to 1,245 s each on 16 vCPUs (AMD EPYC, Intel Xeon Platinum 8488C).", "PBEsol stresses of the perfect crystal, for its volume, in our DFT code (8 atoms): 11 s on 8 vCPUs (AMD EPYC).", "PBEsol search for lower electronic states in our DFT code, 3 runs (64 to 65 atoms): 264 to 680 s each on 16 vCPUs (AMD EPYC, Intel Xeon).", "RPBE stresses of the perfect crystal, for its volume, in our DFT code (8 atoms): 11 s on 8 vCPUs (AMD EPYC).", "RPBE search for lower electronic states in our DFT code, 3 runs (64 to 65 atoms): 248 to 601 s each on 16 vCPUs (AMD EPYC, AMD EPYC 9755, Intel Xeon).", "r²SCAN residual resistivity in our DFT code, 7 runs (64 to 217 atoms): 126 to 1,439 s each on 16 vCPUs (AMD EPYC, Intel Xeon, Intel Xeon 6975P-C).", "PBEsol residual resistivity in our DFT code, 2 runs (216 to 217 atoms): 1,093 to 1,229 s each on 16 vCPUs (AMD EPYC 9755, Intel Xeon Platinum 8375C).", "RPBE residual resistivity in our DFT code, 2 runs (216 to 217 atoms): 463 to 736 s each on 16 vCPUs (AMD EPYC 9R45, Intel Xeon).", "LAK stresses of the perfect crystal, for its volume, in our DFT code (8 atoms): 19 s on 8 vCPUs (AMD EPYC).", "LAK residual resistivity in our DFT code, in which at least one calculation stopped for want of memory, 3 runs: 73 to 450 s each on 16 vCPUs (AMD EPYC 9R45, Intel Xeon, Intel Xeon 6975P-C).", "LAK residual resistivity in our DFT code, 3 runs (216 to 217 atoms): 31 to 43 s each on one H100.", "r²SCAN single point on the perfect supercell in our DFT code, 2 runs (64 to 216 atoms): 9 to 62 s each on 16 vCPUs (AMD EPYC).", "PBEsol single point on the perfect supercell in our DFT code (216 atoms): 30 s on 16 vCPUs (AMD EPYC).", "RPBE single point on the perfect supercell in our DFT code (216 atoms): 44 s on 16 vCPUs (AMD EPYC).", "r²SCAN stresses of the perfect crystal, for its volume, in our DFT code (8 atoms): 13 s on 8 vCPUs (AMD EPYC).", "r²SCAN residual resistivity in our DFT code, in which at least one calculation stopped for want of memory: 638 s on 16 vCPUs (Intel Xeon).", "r²SCAN residual resistivity in our DFT code (216 atoms): 35 s on one H100.", "PBEsol residual resistivity in our DFT code, in which at least one calculation stopped for want of memory: 437 s on 16 vCPUs (Intel Xeon).", "PBEsol residual resistivity in our DFT code (216 atoms): 50 s on one H100.", "RPBE residual resistivity in our DFT code, in which at least one calculation stopped for want of memory: 152 s on 16 vCPUs (AMD EPYC).", "RPBE residual resistivity in our DFT code (216 atoms): 33 s on one H100."]}